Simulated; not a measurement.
{"series": "Al(CH2CHCH2)(N(CH3)2)*, on the clean faces of conductors", "what_changes": "the face", "about": "These values are gathered from the members' own records, and the series may have further members that aren't given here. A pair of members is compared in the methods that have both. The methods disagree on it if two put it in opposite orders, each by more than any stated margin, and it's otherwise too close to tell if one is within that margin. Signs are counted likewise. A percentage is null where the mean size is within the margin. Agreement between methods doesn't show that they're right.", "quantities": [{"quantity": "the energy of Al(solid) + 5 CH4(g) + NH3(g) → Al(CH2CHCH2)(N(CH3)2)* + 6 H2(g), in eV", "methods_and_checks": ["Plane-wave PAW DFT. rev-vdW-DF2 made the structures and vibrations, from starts that learned potentials proposed, and r²SCAN+rVV10, optB88-vdW and RPBE are single points on those structures. optB88-vdW is close kin to rev-vdW-DF2, so their agreement shows little, and RPBE has no dispersion, so it binds large fragments too weakly. A star marks what is adsorbed. Each fragment is alone in its cell on a clean face, where a film that grows is crowded and rough. Energies are electronic, with no zero-point energy unless they say so. Against 9 binding energies of H, O and small molecules on Ru, Rh and Ir, derived from measurements, the mean absolute error was 0.33 eV (29% of the mean size) in rev-vdW-DF2, 0.49 (43%) in r²SCAN+rVV10, 0.33 (29%) in optB88-vdW and 0.29 (25%) in RPBE. In rev-vdW-DF2, all of them were too strong. RPBE's error is mostly that of NH₃ and two alkanes, which it binds too weakly or not at all. In rev-vdW-DF2, 7 differences between them of over 0.2 eV (0.61 on average) were 25% off, and 100% had the right sign. So rev-vdW-DF2 missed our pass mark (0.2 eV and 25%, with differences under 50% off and 85% right in sign). Trends between faces are barely tested. No measured case had a halogen, a precursor or a large ligand, or was on Mo or a compound. In all 26 whole reactions that were checked against tabulated enthalpies (of metal halides, carbonyls and RuO₄), all four methods put the way from the gaseous precursor to the film too far uphill, by a mean 1.6 to 1.9 eV a molecule (47% to 57% of the mean size). Their spread doesn't show this error, and how it's shared among the steps is unknown."], "members": [{"member": "CoAl(110)", "rev-vdW-DF2": 2.24, "r²SCAN+rVV10": 2.58, "optB88-vdW": 2.13, "RPBE": 4.56}, {"member": "IrAl(110)", "rev-vdW-DF2": 1.94, "r²SCAN+rVV10": 2.26, "optB88-vdW": 1.77, "RPBE": 4.15}, {"member": "NiAl(100)", "rev-vdW-DF2": 2.06, "r²SCAN+rVV10": 2.53, "optB88-vdW": 1.8, "RPBE": 4.19}, {"member": "NiAl(110)", "rev-vdW-DF2": 2.97, "r²SCAN+rVV10": 3.41, "optB88-vdW": 2.7, "RPBE": 4.99}, {"member": "Ni₂Al₃(10-11)", "rev-vdW-DF2": 2.29, "r²SCAN+rVV10": 2.75, "optB88-vdW": 2.02, "RPBE": 4.25}, {"member": "RhAl(110)", "rev-vdW-DF2": 2.33, "r²SCAN+rVV10": 2.75, "optB88-vdW": 2.08, "RPBE": 4.47}], "agreement": {"margin": 0.05, "all methods but RPBE": {"on_each_member's_sign": {"agree": 6, "disagree": 0}, "on_each_pair's_order": {"agree": 10, "disagree": 1, "too_close_to_tell": 4}}, "all methods": {"on_each_member's_sign": {"agree": 6, "disagree": 0}, "on_each_pair's_order": {"agree": 10, "disagree": 2, "too_close_to_tell": 3}}, "r²SCAN+rVV10 against rev-vdW-DF2": {"on_each_member's_sign": {"agree": 6, "disagree": 0}, "on_each_pair's_order": {"agree": 12, "disagree": 0, "too_close_to_tell": 3}, "mean_difference": 0.408, "mean_absolute_difference_as_percent_of_the_mean_size": 17.7, "mean_absolute_difference_in_changes_between_members_as_percent_of_their_mean_size": 18.8}, "optB88-vdW against rev-vdW-DF2": {"on_each_member's_sign": {"agree": 6, "disagree": 0}, "on_each_pair's_order": {"agree": 11, "disagree": 0, "too_close_to_tell": 4}, "mean_difference": -0.222, "mean_absolute_difference_as_percent_of_the_mean_size": 9.6, "mean_absolute_difference_in_changes_between_members_as_percent_of_their_mean_size": 18.5}, "RPBE against rev-vdW-DF2": {"on_each_member's_sign": {"agree": 6, "disagree": 0}, "on_each_pair's_order": {"agree": 11, "disagree": 1, "too_close_to_tell": 3}, "mean_difference": 2.13, "mean_absolute_difference_as_percent_of_the_mean_size": 92.4, "mean_absolute_difference_in_changes_between_members_as_percent_of_their_mean_size": 39.6}}}]}